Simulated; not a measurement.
{"property": "capture of carriers at a defect's level", "host": "wurtzite AlN", "formula": "AlN", "space_group": "P6_3mc", "defect": "C on a site of N next to Si on a site of Al", "symbol": "C_N–Si_Al", "level": "(+1/0)", "series": ["Capture at the levels of C_N–Si_Al in wurtzite AlN", "Capture at the (+1/0) level of C_N in wurtzite AlN, alone and with a neighbouring defect", "Capture at the (+1/0) level of Si_Al in wurtzite AlN, alone and with a neighbouring defect"], "method": "Every value is calculated by DFT, and not measured, in our plane-wave PAW DFT code. Each is under its method's name: the screened hybrid HSE06; DD-r²SCAN, which is r²SCAN with a share of 1/ε∞ = 0.236 of unscreened exact exchange; the middle-range hybrid HISS; or plain r²SCAN, whose gap is too narrow. The cell has 160 sites, on r²SCAN's lattice, with one mean-value k-point and smooth cutoffs centred on 480 eV (HSE06 and HISS) and 510 eV (DD-r²SCAN and r²SCAN). Each charge's start came from a search of many sites, shapes and spins in r²SCAN and HSE06, on an earlier build. HSE06 relaxed those starts. To find two states that a downhill path joins, one charge's structure is then given the other charge and relaxed. Each method relaxed both states at those spins, and followed each along the line through the minima, with closed shells kept unpolarised. Lower electronic states were searched for at both minima's structures, and not at the other points. The points take a looser SCF tolerance than the default, which moved a test's energy by under 0.2 meV. Where the carrier leaves its orbital on the defect, the difference of the two curves is extended as a straight line. Levels have Kumagai and Oba's correction (Phys. Rev. B 89, 195205), and count from that method's own band edges. The ions beyond the cell are added, as a second vibration that a point charge displaces, to the relaxation energies, Huang–Rhys factors, light, barriers and cross-sections. Cross-sections follow Alkauskas, Yan and Van de Walle (Phys. Rev. B 90, 075202), on each method's anharmonic curves. All take HSE06's electron–phonon coupling with the bands within 26 meV of the edge, uncorrected for the cell's charge, and a point charge's Sommerfeld factor at HSE06's harmonic mean mass. That analysis is by our own code. There is no spin–orbit coupling, dispersion term, vibrational entropy or narrowing of the gap by vibrations.", "lab_check": {"result": "This kind missed most of the marks that were set before it was compared with measurements. Only its levels passed. The figures are HSE06's, mostly for Si, Ge and GaN, and no gate oxide or silicon nitride was checked.", "levels": "Passed in HSE06 and DD-r²SCAN, and missed in the other two. 55 of 57 were found, and missed by 0.13 eV on average (10% of the gap), and by up to 0.67. DD-r²SCAN's missed by 0.13, HISS's by 0.18 and r²SCAN's by 0.28. Differences within a host missed by 0.14 eV, which is 90% of their mean size, though those over 0.2 eV had the right sign in 93% of pairs. The only three in oxides (Ga₂O₃ and ZnO) were all about 0.4 eV too shallow (34 to 71% of their depth). HSE06's gaps of GaN and AlN are 8% too narrow, and the other hybrids' 5 to 16% too wide. Oxides' gaps may be further off.", "relaxation_energies": "Missed. 20 were too large by 0.17 eV on average (53% of the measured mean), as an offset and not a factor, and the other hybrids' were larger still. In GaN about 0.07 eV of that comes from how the measured ones are defined. Changes within a host were good to 28%, and those over 0.1 eV had the right sign in 96% of pairs. Ten phonon energies were 37% too low, largely as they leave out the ions beyond the cell.", "light": "Missed. All 16 energies were too low, by 0.45 eV on average (17%; DD-r²SCAN's missed by 12% and HISS's by 11%) and by up to 1.3 in ZnO, though changes over 0.2 eV within a host all had the right sign. Ten widths in GaN were within 11% on average, but their order was unreliable.", "cross_sections": "Missed badly. 30 of 44 got a value. The 16 that release under three times their relaxation energy were off by a median factor of 10, and by up to 10⁵. The other 14 were off by a median factor of about 6,000, and by up to 10¹⁰ or more, nearly all too low, as were all 7 at attractive centres.", "barriers": "Missed. The cross-sections' own had a value for only 11, which missed by 0.02 eV on average, or as much as their size. Of the 16 classical barriers on the curves, 8 were under 0.1 eV, and the rest were 0.12 to 2.3 eV. So a high barrier or a small cross-section here doesn't show that the real capture is slow."}, "known_error": "A random sample, of 69 levels of 25 defects, was repeated in HSE06 in a cell about twice as large, at one k-point. In gaps over 2 eV the levels moved by 0.3% of the gap on average, the relaxation energies by 1.5% of their mean and the barriers by 5% of theirs. In narrower gaps those were 1.3%, 7% and 27%, the last mostly in a few cases. Cross-sections typically moved under twofold, but at worst by over 10⁵ (in Ge). By the later, fuller set of those repeats, about one in nine distances between the minima, and one in seven Huang–Rhys factors, moved by 10% or more. Searching 26 crossings in all coordinates changed their barriers by about 20% of their mean, and lowered 5 by over 0.1 eV. In a small cell, VASP's HSE06 repeated 172 sums of the two relaxation energies to 0.3% of their mean in the wider gaps, and to 0.5% in the narrower. In one more it ended in another electronic state, and was 55% higher. A barrier that rests on an extended curve is rough. Searching 61 defects again, with three times the random moves, found a lower state at 7 of their 183 stable charges (4%).", "definitions": "Q is the mass-weighted distance along the straight line from the higher charge's minimum (x = 0) to the lower's (x = 1). A charge's relaxation energy is its energy at the other's structure above its own minimum. Its phonon energy is from the cell's curvature along Q about that minimum, and its Huang–Rhys factor counts the phonons in its relaxation. A barrier on the curves is the least classical energy at which the two states meet, with the carrier at its band's edge. Tunnelling or a crossing off the line can make a real activation energy far lower, and a repulsive centre's field adds to it. Marcus's is (released − λ)²/4λ, for the mean relaxation energy λ, where the two are within twofold. A capture is inverted if it releases more than the final charge's relaxation energy. Light's energies are vertical ones, between the level and that band's edge. They're given where they lie in the gap and both charges keep the carrier on the defect, and don't show that it glows. A width is at half height, for a Gaussian. It takes one vibration along the line for all those in the cell, and so is narrower than they would give wherever soft and stiff ones both take part. A cross-section is for direct capture by many phonons alone, into one final structure, and is the coefficient over √(3kT/m), with the density-of-states mass. It leaves out capture through excited or hydrogen-like states, other vibrations, Auger capture and light, so a real one can be far larger. The carrier is taken to be in its band, though many oxides trap holes by themselves. A host's atom between the sites, with an empty site beside it, has sometimes just swung aside by about 1 Å, with its bonds whole. A small v is a vacancy.", "band_gap_eV": {"HSE06": 5.59, "DD-r²SCAN": 6.65, "HISS": 6.62, "r²SCAN": 4.91}, "level_above_valence_band_eV": {"HSE06": 0.93, "DD-r²SCAN": 1.48, "HISS": 1.4, "r²SCAN": 0.49}, "distance_between_the_minima_u½Å": {"HSE06": 1.13, "DD-r²SCAN": 1.15, "HISS": 1.18, "r²SCAN": 1.07}, "longest_move_of_an_atom_Å": {"HSE06": 0.12, "DD-r²SCAN": 0.12, "HISS": 0.13, "r²SCAN": 0.1}, "part_of_each_relaxation_energy_from_ions_beyond_the_cell_eV": 0.2, "states": [{"charge": 1, "net_spin_μB": 1, "structure_in_HSE06": "One Si lies on a 4-fold site of Al, with 3 N at 1.78 Å and 1 C at 1.83 Å. One C lies on a 4-fold site of N, with 1 Si at 1.83 Å and 3 Al at 1.99 to 2.11 Å. Those two atoms are 1.83 Å apart.", "relaxation_is_a_rough_one_from_an_extended_curve_in": "r²SCAN", "relaxation_energy_eV": {"HSE06": 0.75, "DD-r²SCAN": 0.83, "HISS": 0.88, "r²SCAN": 0.67}, "phonon_energy_meV": {"HSE06": 60, "DD-r²SCAN": 62, "HISS": 63, "r²SCAN": 59}, "Huang_Rhys_factor": {"HSE06": 11.0, "DD-r²SCAN": 12.0, "HISS": 13.0, "r²SCAN": 9.7}}, {"charge": 0, "net_spin_μB": 0, "structure_in_HSE06": "One Si lies on a 4-fold site of Al, with 1 C at 1.78 Å and 3 N at 1.81 Å. One C lies on a 4-fold site of N, with 1 Si at 1.78 Å and 3 Al at 1.93 to 1.95 Å. Those two atoms are 1.78 Å apart.", "relaxation_energy_eV": {"HSE06": 0.84, "DD-r²SCAN": 0.91, "HISS": 0.95, "r²SCAN": 0.78}, "phonon_energy_meV": {"HSE06": 67, "DD-r²SCAN": 69, "HISS": 70, "r²SCAN": 67}, "Huang_Rhys_factor": {"HSE06": 11.0, "DD-r²SCAN": 12.0, "HISS": 13.0, "r²SCAN": 10.0}}], "electron_capture": {"reaction": "C_N–Si_Al(+1) + e⁻ → C_N–Si_Al(0)", "centre": "attractive", "energy_released_eV": {"HSE06": 4.66, "DD-r²SCAN": 5.17, "HISS": 5.21, "r²SCAN": 4.42}, "barrier_on_the_curves_eV": {"HSE06": "over 2.5", "DD-r²SCAN": "over 2.5", "HISS": "over 2.5", "r²SCAN": "over 2.5"}, "Marcus's_barrier_eV": {"HSE06": "over 2.5", "DD-r²SCAN": "over 2.5", "HISS": "over 2.5", "r²SCAN": "over 2.5"}, "emitted_light_eV": {"HSE06": 3.82, "DD-r²SCAN": 4.26, "HISS": 4.26, "r²SCAN": 3.64}, "its_width_at_0_K_eV": {"HSE06": 0.6, "DD-r²SCAN": 0.62, "HISS": 0.64, "r²SCAN": 0.59}, "absorbed_light_that_frees_the_carrier_eV": {"HSE06": 5.41, "DD-r²SCAN": 6.0, "HISS": 6.09}, "doubts_on_the_cross_section": "In HSE06 the capture releases over three times its relaxation energy, where one vibration gives far too little, and other routes usually take over. An attractive centre often captures much faster through its hydrogen-like states.", "direct_multiphonon_cross_section_at_300_K_cm²": {"HSE06": "under 1e-24", "DD-r²SCAN": "under 1e-24", "HISS": "under 1e-24", "r²SCAN": "under 1e-24"}, "in_HSE06": {"coupling_eV_per_u½Å": 0.013, "coupling_taken_at": "C_N–Si_Al(0)", "Sommerfeld_factor_at_300_K": 11.0}}, "hole_capture": {"reaction": "C_N–Si_Al(0) + h⁺ → C_N–Si_Al(+1)", "centre": "neutral", "energy_released_eV": {"HSE06": 0.93, "DD-r²SCAN": 1.48, "HISS": 1.4, "r²SCAN": 0.49}, "barrier_rests_on_an_extended_curve_in": "HSE06, DD-r²SCAN, HISS and r²SCAN", "barrier_on_the_curves_eV": {"HSE06": 0.01, "HISS": 0.09, "r²SCAN": 0.01}, "Marcus's_barrier_eV": {"HSE06": 0.01, "DD-r²SCAN": 0.11, "HISS": 0.07, "r²SCAN": 0.02}, "emitted_light_eV": {"HSE06": 0.18, "DD-r²SCAN": 0.65, "HISS": 0.53}, "absorbed_light_that_frees_the_carrier_eV": {"HSE06": 1.77, "DD-r²SCAN": 2.38, "HISS": 2.36, "r²SCAN": 1.27}, "direct_multiphonon_cross_section_at_300_K_cm²": {"HSE06": 2.1e-14, "DD-r²SCAN": 2.3e-15, "HISS": 5.6e-15, "r²SCAN": 1.5e-14}, "its_range_among_the_hybrids_in_decades": 1.0, "in_HSE06": {"coupling_eV_per_u½Å": 0.083, "coupling_taken_at": "C_N–Si_Al(+1)", "Sommerfeld_factor_at_300_K": 1.0, "coefficient_at_300_K_cm³_per_s": 1.9e-07, "cross_section_cm²": {"150 K": 2.9e-14, "450 K": 1.7e-14}, "its_activation_energy_near_300_K_eV": -0.01}}, "agreement_between_methods": {"the_level_lies": {"in the gap's lower half": "HSE06, DD-r²SCAN, HISS and r²SCAN"}, "the_lower_barrier_on_the_curves_is": {"the hole's": "HSE06, DD-r²SCAN, HISS and r²SCAN"}, "the_electron's_capture_is": {"inverted": "HSE06, DD-r²SCAN, HISS and r²SCAN"}, "the_hole's_capture_is": {"inverted": "HSE06, DD-r²SCAN and HISS", "not inverted": "r²SCAN"}, "range_of_λ_among_the_hybrids_as_percent_of_its_mean": 14}, "atoms_in_HSE06": {"orbital_that_takes_the_carrier": "By Löwdin's projections at x = 0.5 and one k-point, which can make like atoms differ, it has 53% on C1 (mostly p), 8% on Al3 (mostly p), 6% on N6 (mostly p), 5% on N5 (mostly p) and 5% on N4 (mostly p), and 4% on the half of the atoms that is furthest from the defect.", "bonds_and_near_distances_that_change_most_Å_from_+1_to_0": ["Al3–C1 2.107 → 1.949", "Al2–C1 1.988 → 1.931", "Al1–C1 1.985 → 1.931", "Al3–N8 1.859 → 1.905", "Al3–N7 1.859 → 1.905", "Si1–C1 1.825 → 1.780"], "columns": "atom | place at x = 0, in Å from the defect's middle | move to x = 1, in Å | moments at x = 0 and 1, in μB | Bader charges likewise", "nearest_atoms": ["Si1 | 0.00 -0.87 0.26 | 0.00 0.08 -0.02 | 0.04 0.00 | 3.08 3.06", "C1 | 0.00 0.87 -0.26 | 0.00 0.02 -0.05 | 0.49 0.00 | -2.44 -3.01", "N1 | -1.47 -1.69 -0.32 | 0.00 0.01 0.00 | 0.00 0.00 | -2.46 -2.46", "N2 | 1.47 -1.69 -0.32 | 0.00 0.01 0.00 | 0.00 0.00 | -2.46 -2.46", "N3 | 0.00 -0.84 2.04 | 0.00 0.00 0.00 | 0.03 0.00 | -2.45 -2.47", "Al1 | -1.63 1.91 0.21 | 0.06 -0.03 0.03 | 0.04 0.00 | 2.46 2.46", "Al2 | 1.63 1.91 0.21 | -0.06 -0.03 0.03 | 0.04 0.00 | 2.46 2.46", "Al3 | 0.00 1.03 -2.36 | 0.00 -0.05 0.11 | 0.09 0.00 | 2.45 2.46", "N4 | -1.56 1.89 2.12 | -0.02 0.01 0.04 | 0.04 0.00 | -2.46 -2.49", "N5 | 1.56 1.89 2.12 | 0.02 0.01 0.04 | 0.05 0.00 | -2.46 -2.49", "N6 | 0.00 -0.79 -2.84 | 0.00 -0.03 -0.05 | 0.06 0.00 | -2.45 -2.48", "N7 | -1.56 1.90 -2.85 | 0.01 -0.01 -0.02 | 0.02 0.00 | -2.47 -2.48", "N8 | 1.57 1.90 -2.85 | -0.01 -0.01 -0.01 | 0.02 0.00 | -2.47 -2.48"]}, "curves_in_HSE06": {"columns": "x | Q in u½Å | the cell's energy in eV above its own minimum, of C_N–Si_Al(+1) | of C_N–Si_Al(0). Brackets mark a point that the curve leaves out, as one charge's electrons are changing their state there or before it, and a dash one that wasn't obtained.", "points": ["-2.27 | -2.55 | 2.588 | 5.958", "-1.64 | -1.85 | 1.391 | 4.051", "-1.06 | -1.19 | 0.593 | 2.554", "-0.51 | -0.57 | 0.137 | 1.409", "0.00 | 0.00 | 0.000 | 0.641", "0.25 | 0.28 | 0.034 | 0.367", "0.50 | 0.56 | 0.137 | 0.166", "0.75 | 0.84 | 0.310 | 0.042", "1.00 | 1.13 | 0.552 | 0.000", "1.46 | 1.64 | (1.120) | 0.148", "1.92 | 2.16 | – | 0.612", "2.37 | 2.67 | – | 1.414", "2.83 | 3.19 | – | 2.618"]}, "host_crystal": {"primitive_cell_Å": ["3.1071 0.0000 0.0000", "-1.5536 2.6908 0.0000", "0.0000 0.0000 4.9789"], "supercell_matrix": [[-4, 0, 0], [1, -2, 2], [2, 5, 0]], "nearest_image_Å": 12.4, "means_over_directions_in_r²SCAN": {"optical_permittivity": 4.24, "static_permittivity": 8.23, "mean_longitudinal_optical_phonon_meV": 113}, "masses_of_one_band_and_valley_in_HSE06": {"electron": {"density_of_states": 0.3, "harmonic_mean": 0.3}, "hole": {"density_of_states": 1.6, "harmonic_mean": 0.64}}}, "run_times": ["HSE06 relaxation and search for lower electronic states in our DFT code, 3 runs (160 atoms): 18 to 39 s each on one H100.", "HSE06 in our DFT code: both charges' relaxations, the points of both curves, and the searches for lower electronic states (160 atoms): 124 s on one H100.", "HSE06 relaxation of the perfect supercell, and band edges in the primitive cell, in our DFT code (160 atoms): 16 s on one H200.", "HSE06 electron–phonon couplings with the band edges in our DFT code (160 atoms): 82 s on one H100.", "DD-r²SCAN in our DFT code: both charges' relaxations, the points of both curves, and the searches for lower electronic states (160 atoms): 174 s on one H100.", "DD-r²SCAN relaxation of the perfect supercell, and band edges in the primitive cell, in our DFT code (160 atoms): 17 s on one H200.", "HISS in our DFT code: both charges' relaxations, the points of both curves, and the searches for lower electronic states (160 atoms): 208 s on one H100.", "HISS relaxation of the perfect supercell, and band edges in the primitive cell, in our DFT code (160 atoms): 34 s on one H200.", "r²SCAN in our DFT code: both charges' relaxations, the points of both curves, and the searches for lower electronic states (160 atoms): 579 s on 32 vCPUs (AMD EPYC 9755).", "r²SCAN relaxation of the perfect supercell, and band edges in the primitive cell, in our DFT code (160 atoms): 12 s on one H200."]}